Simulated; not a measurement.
{"formula": "CrTe3", "space_group": "P2_1/c", "property": "magnetic ground state among collinear orders", "method": {"name": "r²SCAN+rVV10", "program": "dft", "known_error": "On insulators without a U in our tests, it told rightly whether a magnet has a net moment or is an antiferromagnet in 124 of 135, missed measured ordered moments by 0.4 μB on average, and gave an order to 9 of 22 that really have none. Its competing phases and elements may have used one too. Put on one zero, their energies agreed within 0.13 meV per atom in nine of ten, but about one magnetic run in fifty ended in another state."}, "notes": ["The moments are spins alone, and a site's is that within a sphere whose radius is about 0.4 of its atom's shortest bond.", "A label such as Cr1 counts that element's sites, in the structure's order.", "The values with spin–orbit coupling rest on a further run, with no atom moved and the spins started along c. All the others leave it out.", "Without a U, the gap in r²SCAN+rVV10 of a compound with moments on an open d shell can be several times too narrow."], "caution": "Some of these results are doubtful; see the notes after them.", "structure": {"cell": {"a": 7.976, "b": 11.46, "c": 11.642, "beta": 118.61}, "sites": [["Cr", "4e", 0.0027, 0.0001, 0.1739], ["Cr", "4e", 0.0181, 0.216, 0.506], ["Te", "4e", 0.2077, 0.6164, 0.2344], ["Te", "4e", 0.2119, 0.617, 0.9042], ["Te", "4e", 0.2169, 0.5938, 0.5701], ["Te", "4e", 0.2589, 0.174, 0.9323], ["Te", "4e", 0.2591, 0.1777, 0.2393], ["Te", "4e", 0.3037, 0.0524, 0.6004]], "relaxed_in": "r²SCAN+rVV10", "starting_structure": "a calculated one from the Materials Project"}, "values": {"magnetic_order": "antiferromagnetic", "kind_of_order_is_decided_in_this_method": true, "net_moment_μB_per_formula_unit": 0.0, "site_moments_μB": {"Cr1": [3.1, -3.1], "Cr2": [3.13, -3.13], "Te1": [0.09, -0.09], "Te2": [0.09, -0.09], "Te3": [0.15, -0.15], "Te4": [0.08, -0.08], "Te5": [0.07, -0.07]}, "with_spin_orbit": {"sizes_of_spin_moments_μB": {"Cr": 3.12, "Te": {"from": 0.01, "to": 0.15}}}, "without_it_on_the_same_k_points": {"sizes_of_spin_moments_μB": {"Cr": 3.12, "Te": {"from": 0.01, "to": 0.15}}}, "list_of_orders": [{"order": "the ground state's order (spins opposed in none of the Cr1–Cr2 pairs at 3.83 Å, none of the Cr2–Cr2 pairs at 5.87 Å and all of the Cr1–Cr1 pairs at 7.04 Å)", "energy_meV_per_magnetic_atom": -1.4}, {"order": "parallel spins", "energy_meV_per_magnetic_atom": 0}, {"order": "spins opposed in 1/4 of the Cr1–Cr2 pairs at 3.83 Å, half of the Cr2–Cr2 pairs at 5.87 Å and none of the Cr1–Cr1 pairs at 7.04 Å", "energy_meV_per_magnetic_atom": 6.8}, {"order": "spins opposed in all of the Cr1–Cr2 pairs at 3.83 Å, all of the Cr2–Cr2 pairs at 5.87 Å and none of the Cr1–Cr1 pairs at 7.04 Å", "energy_meV_per_magnetic_atom": 23}]}, "ground_state": {"method": "r²SCAN+rVV10", "program": "dft", "energy_above_hull_meV_per_atom": 2}, "notes_on_the_results": {"notes": ["By their coarse meshes of k-points, the list's energies can be several meV off.", "Spins are parallel out to 6.51 Å, and opposed in all of the Cr1–Cr1 pairs at 7.04 Å and in all of the Cr1–Cr2 pairs at 7.29 Å. The spins form alternating (100) layers, 7.0 Å apart.", "This is the lowest state found from 53 collinear starts. The list's distances and energies, per Cr, are from rougher runs with fewer k-points, on the structure relaxed from parallel spins. With the full k-points, and relaxed only where that promised a gain, this state lies 1.4 meV per Cr below parallel spins. Relaxing this order promised next to no gain, so its structure is the one to which the parallel start relaxed. The list leaves out further states, from +13.1 up."]}}